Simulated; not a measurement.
{"subject": "Zn₂SnO₄ with Si on 12.5% of the Zn sites (3.1×10²¹ cm⁻³)", "series": ["Dopants on 12.5% of the Zn sites of Zn₂SnO₄ (3.1×10²¹ cm⁻³)", "Si on Zn in Zn₂SnO₄"], "host": {"name": "Zn₂SnO₄", "space_group": "P4_122", "conventional_vectors_ang": {"a": [6.133, 0.0, 0.0], "b": [0.0, 6.133, 0.0], "c": [0.0, 0.0, 8.615]}, "about": "Its lattice was relaxed beforehand in our DFT code, with r²SCAN. It's an inverse spinel with its octahedral Zn and Sn ordered.", "conduction_edge_at": "Γ", "valence_edge_at": "0.56 of the way from Γ to Z"}, "cell": {"about": "One neutral dopant in a periodic cell with the undoped lattice, so the dopants form an ordered array, all of them substitutional, with no pairs, clusters or compensating defects. It doesn't show whether so much can be dissolved, or how much of it would be active in a real sample. In particular, one neutral dopant can't form a negative DX centre by taking another's electron.", "formula": "Zn7Sn4O16Si", "nearest_dopants_apart_ang": 6.1, "vectors_ang": [[6.133, 0.0, 0.0], [0.0, 6.133, 0.0], [0.0, 0.0, 8.615]]}, "structure": {"method": "r²SCAN in VASP 6.6.1 (our patched build), on a k-mesh of 4×4×4, shifted off Γ, with our own optimiser. PBEsol first relaxed 12 starts with no symmetry in a cell of 56 atoms: the dopant on each of the 2 distinct sites, and on the best one or two, with its neighbours moved out or in, with a bond broken in either of two ways, and shaken. r²SCAN then relaxed the lowest few there, each with the symmetry that it nearly had, and the best once more with no symmetry and a bond stretched. That search was repeated in a cell of 28 atoms, where free electrons cost more, and its best form, if new, was tried too. The lowest, and up to five others that might be lower at this concentration, were then relaxed in this cell. A form with less symmetry is taken only if it's lower by about 0.03 eV. In r²SCAN, a dopant whose valence differs from the replaced atom's began with a moment, and unless one is given lost it, or was lower without it. A hybrid's own relaxation, which wasn't run, might trap a carrier that this leaves free.", "known_error": "The search can miss a lower form for a dopant with two or more spare electrons. ", "site": "Zn 4c, beside 4 O", "point_group": "1", "keeps_the_site's_symmetry": false, "dopant's_move_ang": 0.24, "bonds_ang": ["O 1.599", "O 1.627", "O 1.680", "O 1.698"], "the_replaced_atom's_bonds_ang": ["O 1.973", "O 1.973", "O 2.016", "O 2.016"], "atoms_near_the_dopant_ang": ["Si 0.000 0.000 0.000", "O -1.434 -0.027 -0.707", "O 1.183 -0.055 -1.115", "O 0.041 -1.381 0.956", "O 0.140 1.407 0.939"], "other_forms": [{"energy_over_it_eV": 0.35, "site": "Zn 4c, beside 4 O", "point_group": "2", "keeps_the_site's_symmetry": true, "dopant's_move_ang": 0.04, "bonds_ang": ["O 1.655", "O 1.655", "O 1.662", "O 1.662"]}, {"energy_over_it_eV": 0.54, "site": "Zn 4a, beside 6 O", "point_group": "2", "keeps_the_site's_symmetry": true, "dopant's_move_ang": 0.09, "bonds_ang": ["O 1.785", "O 1.785", "O 1.841", "O 1.841", "O 1.877", "O 1.877"]}], "notes": ["Here the host is distorted throughout the cell, which changes its bands too."]}, "lattice_strain": {"method": "r²SCAN in VASP 6.6.1 (our patched build): the doped cell's stress, less the undoped cell's and corrected for the plane waves' cutoff and the forces left on its atoms, over the host's stiffness. This is the strain that would free the cell, to first order, averaged over the dopant's orientations. It includes the free carriers' own effect. The bands below are at the undoped lattice, and the gap's further change is the undoped host's under this strain, in r²SCAN.", "known_error": "Against measured lattices, for 17 dopants in Si, Ge, diamond, GaAs, GaSb and two oxides, the median error in the strain over the dopants' density was 0.25 Å³, or 9%, with every sign right, which passed our check. In those oxides, Nb's in SrTiO₃ was 1% too large, and Sn's in In₂O₃ 37% too small. It has no layered host.", "mean_linear_strain_percent": 0.293, "by_axis_percent": {"across c": 0.425, "along c": 0.027}, "linear_strain_over_the_dopants'_density_ang3": 0.95, "gap's_further_change_eV": -0.028}, "bands": {"method": "Each method is a self-consistent run in VASP 6.6.1 (our patched build) on the structure above, with a Gaussian smearing of 0.08 eV and no spin–orbit coupling. Our own script unfolds its orbitals by projecting them on the host's Bloch states. A doped cell's band edge is where most of the weight of the host's edge state has gone, so the dopant's own states may lie in the gap beyond it. Where the dopant splits degenerate states, an edge or valley is the mean of those that fold onto one k-point of the cell. Changes are from the same cell with no dopant, and an edge's own shift is against the mean potential at the cores of the host's atoms beyond the dopant's neighbours. A share on an atom is that of the weight within all the atoms' spheres. Carriers count as free where over half of their orbital (or 35%, if that gives a whole number of them) lies on the host's few states nearest the edge, or nearly all on its nearest dozen, and the edge itself holds some. Two filled orbitals that share one such state evenly count as one. The plane waves reach 430 eV, with the PAW files O_GW, Si_GW, Sn_d and Zn_GW. Levels are from the doped cell's valence edge, and their ranges are over the k-points that were run. The dopant's own are the states with over a quarter of their weight on it, within the energies that were looked at. For these levels, an edge that isn't well defined is taken as the undoped cell's, aligned by the potential at the cores, or, in a cell with no free carriers or partly filled band, as its lowest empty level, if that is higher.", "known_error": "Which of a dopant's carriers are bound, and its own levels, weren't checked against measurements, and one dopant in a cell can't be a mixture of charge states. Mo on 6.25% of In₂O₃'s In sites has no free electrons here in HSE06, though measured Mo-doped films have 2 to 5×10²⁰ cm⁻³. In our tests on F in ZnO and Al in Si, a cutoff of 620 eV with finer grids moved the meta-GGAs' change of gap, Fermi level and mass by at most 1%. For Al in 54 atoms of Si, a finer k-mesh moved HSE06's by 3%, 1% and under 1%. The array's shape matters. For 147 dopants in two shapes of cell, scaled to one concentration, r²SCAN's change of gap differed by a median of 0.012 eV (28% of it), and for one in ten by over 0.04 eV, or more than its own size.", "HSE06, a screened hybrid": {"k_mesh": "3×3×3, through Γ", "spin": "It was run without spin.", "outcome": "It gives no free carriers.", "undoped_gap_eV": 3.228, "conduction_edge": {"note": "It isn't well defined, since the dopant spreads its weight over levels that lie well apart.", "split_between": [{"shift_eV": -1.409, "weight_percent": 64}, {"shift_eV": 1.051, "weight_percent": 23}]}, "valence_edge": {"shift_eV": -0.017, "weight_kept_percent": 60, "on_the_dopant_percent": 0.1, "split_between": [{"shift_eV": -0.449, "weight_percent": 8}, {"shift_eV": -0.021, "weight_percent": 19}, {"shift_eV": 0.19, "weight_percent": 26}]}, "gap_between_the_cell's_filled_and_empty_bands_at_the_k_points_run_eV": 1.258, "impurity_bands_in_the_gap": [{"range_at_its_few_k_points_eV": [1.83, 3.0], "on_the_dopant_percent": 2, "on_its_neighbours_percent": 17, "can_hold_electrons": 2}], "energies_looked_at_eV": [-1.0, 7.8], "notes": ["Its k-mesh is too coarse to give a wide band's mean level or filling, and may part one such band into several entries."]}, "r²SCAN, a meta-GGA": {"k_mesh": "6×6×6, shifted off Γ", "spin": "It was run without spin.", "outcome": "It gives no free carriers.", "undoped_gap_eV": 2.006, "conduction_edge": {"note": "It isn't well defined, since the dopant spreads its weight over levels that lie well apart.", "split_between": [{"shift_eV": -0.863, "weight_percent": 72}, {"shift_eV": 1.188, "weight_percent": 15}]}, "valence_edge": {"shift_eV": -0.051, "weight_kept_percent": 62, "on_the_dopant_percent": 0.1, "split_between": [{"shift_eV": -0.487, "weight_percent": 12}, {"shift_eV": 0.004, "weight_percent": 17}, {"shift_eV": 0.131, "weight_percent": 29}]}, "gap_between_the_cell's_filled_and_empty_bands_at_the_k_points_run_eV": 0.63, "impurity_bands_in_the_gap": [{"mean_eV": 2.21, "range_eV": [1.19, 2.55], "filled_percent": 100, "on_the_dopant_percent": 2, "on_its_neighbours_percent": 17, "can_hold_electrons": 2}], "energies_looked_at_eV": [-1.0, 6.7]}, "TASK, a meta-GGA made for band gaps": {"k_mesh": "6×6×6, shifted off Γ", "spin": "It was run without spin.", "outcome": "It gives no free carriers.", "undoped_gap_eV": 2.893, "conduction_edge": {"note": "It isn't well defined, since the dopant spreads its weight over levels that lie well apart.", "split_between": [{"shift_eV": -1.261, "weight_percent": 61}, {"shift_eV": 0.868, "weight_percent": 25}]}, "valence_edge": {"shift_eV": -0.047, "weight_kept_percent": 60, "on_the_dopant_percent": 0.1, "split_between": [{"shift_eV": -0.49, "weight_percent": 11}, {"shift_eV": -0.018, "weight_percent": 18}, {"shift_eV": 0.138, "weight_percent": 28}]}, "gap_between_the_cell's_filled_and_empty_bands_at_the_k_points_run_eV": 1.037, "impurity_bands_in_the_gap": [{"mean_eV": 2.47, "range_eV": [1.68, 2.77], "filled_percent": 100, "on_the_dopant_percent": 2, "on_its_neighbours_percent": 17, "can_hold_electrons": 2}], "energies_looked_at_eV": [-1.0, 7.3]}, "LAK, a meta-GGA made for gaps and bonding": {"k_mesh": "6×6×6, shifted off Γ", "spin": "It was run without spin.", "outcome": "It gives no free carriers.", "undoped_gap_eV": 2.266, "conduction_edge": {"note": "It isn't well defined, since the dopant spreads its weight over levels that lie well apart.", "split_between": [{"shift_eV": -0.943, "weight_percent": 70}, {"shift_eV": 1.162, "weight_percent": 17}]}, "valence_edge": {"note": "It isn't well defined, since the dopant spreads its weight over levels that lie well apart.", "split_between": [{"shift_eV": -0.498, "weight_percent": 10}, {"shift_eV": 0.007, "weight_percent": 18}, {"shift_eV": 0.156, "weight_percent": 28}]}, "gap_between_the_cell's_filled_and_empty_bands_at_the_k_points_run_eV": 0.751, "impurity_bands_in_the_gap": [{"mean_eV": 2.28, "range_eV": [1.32, 2.62], "filled_percent": 100, "on_the_dopant_percent": 2, "on_its_neighbours_percent": 17, "can_hold_electrons": 2}], "energies_looked_at_eV": [-1.0, 6.9]}, "agreement": "The methods agree on the number of free carriers."}, "run_times": ["PBEsol relaxation of a doped cell in VASP, 24 runs (28 to 56 atoms): 56 to 785 s each on 8 vCPUs (AMD EPYC, Intel Xeon).", "r²SCAN relaxation of a doped cell in VASP, 6 runs (28 to 56 atoms): 554 to 2,809 s each on 32 vCPUs (AMD EPYC, Intel Xeon).", "r²SCAN relaxation of a doped cell in VASP, 7 runs (28 atoms): 615 to 5,036 s each on 16 vCPUs (AMD EPYC, Intel Xeon).", "r²SCAN bands of the doped cell in VASP (28 atoms): 874 s on 32 vCPUs (AMD EPYC).", "r²SCAN stress of the doped cell in VASP (28 atoms): 932 s on 32 vCPUs (AMD EPYC).", "r²SCAN stress of the undoped cell in VASP (28 atoms): 260 s on 16 vCPUs (Intel Xeon).", "r²SCAN bands of the undoped cell in VASP (28 atoms): 406 s on 16 vCPUs (AMD EPYC).", "r²SCAN bands of the undoped cell with carriers in a uniform background in VASP (28 atoms): 432 s on 16 vCPUs (AMD EPYC).", "TASK bands of the doped cell in VASP (28 atoms): 986 s on 32 vCPUs (AMD EPYC).", "TASK bands of the undoped cell in VASP (28 atoms): 573 s on 16 vCPUs (Intel Xeon).", "TASK bands of the undoped cell with carriers in a uniform background in VASP (28 atoms): 384 s on 16 vCPUs (Intel Xeon).", "LAK bands of the doped cell in VASP (28 atoms): 585 s on 32 vCPUs (AMD EPYC).", "LAK bands of the undoped cell in VASP (28 atoms): 308 s on 16 vCPUs (Intel Xeon).", "LAK bands of the undoped cell with carriers in a uniform background in VASP (28 atoms): 329 s on 16 vCPUs (AMD EPYC).", "HSE06 bands of the doped cell in VASP (28 atoms): 3,179 s on 32 vCPUs (Intel Xeon).", "HSE06 bands of the undoped cell in VASP (28 atoms): 2,607 s on 32 vCPUs (AMD EPYC).", "HSE06 bands of the undoped cell with carriers in a uniform background in VASP (28 atoms): 3,022 s on 32 vCPUs (AMD EPYC)."]}